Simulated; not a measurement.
{"material": "amorphous Zr₆₇Hf₃₃ oxynitride with 38% N", "family": "amorphous high-κ oxides", "design": {"base": "Zr", "second": "Hf", "second_percent": 33, "third": null, "third_percent": 0, "fourth": null, "fourth_percent": 0, "nitrogen": 38}, "nominal_atomic_percent": {"Hf": 12.31, "N": 23.82, "O": 38.87, "Zr": 24.99}, "method": "One cell of this glass, which learned potentials quenched from the melt and DFT then relaxed. One cell's values scatter about the glass's. Springs kept the hot anions from pairing. So fast a quench leaves more disorder than a real glass has, and the composition may really crystallise or unmix. VASP then calculated the cells in r²SCAN+rVV10 at one k-point, without spin. A cell counts as relaxed if no force is over 0.15 eV/Å. A learned potential proposes how the ions follow a strain or a field, and directions in which it slides are pinned. That can leave one cell's modulus a fifth too high. The moduli are Voigt's averages, an upper bound. Neighbours are counted within 1.32 times the cation's usual distance to its three nearest anions, and their means are over the cations. The mean bond length averages each kind of bond's median. The formation energy is from the elements' crystals and molecules, whose runs had their own cutoff and k-meshes, with no correction. The electrons' responses are plain r²SCAN's. The spectrum is of independent electrons on a finer mesh, with the empty bands raised by HSE06's shift. Tauc's line is fitted where α is 30,000 to 200,000 per cm, and no gap is given where it ends well below the cells' lowest transitions. The index is at 633 nm, from ε∞ in a finite field, with that spectrum's dispersion.", "check_against_measurements": {"summary": "Against measurements on dense films and bulk glasses of oxides and oxynitrides, this method's mean error, and its root-mean-square error in a change, were: density 1% low and 5% (45 cases); Young's modulus 18% low and 21% (29 cases); index 1% high and 3% (34 cases); dielectric constant κ 3% low and 37% (76 cases); Tauc gap 13% low and 23% (31 cases, and 1 with no value). Over amorphous materials of all sorts, they were 1% high and 2% for 50 bond lengths, and 1% high and 13% for 53 coordination numbers. No formation energy or thermal conductivity was compared.", "properties": {"density": {"bar": "met", "least_change_taken_as_resolved": "12%"}, "Young's modulus": {"bar": "missed, with an error in a change of 21% (23% among films), against a bar of 11% and 64% for predicting no change", "least_change_taken_as_resolved": "26%"}, "refractive index": {"bar": "missed, with an error in a change of 4.1% among films, against a bar of 3.5% and 19% for predicting no change", "least_change_taken_as_resolved": "7%"}, "dielectric constant κ": {"bar": "missed, with an error in a change of 37% (45% among films), against a bar of 15% and 90% for predicting no change", "least_change_taken_as_resolved": "57%"}, "Tauc gap": {"bar": "missed, with an error in a change of 23%, against a bar of 9% and 39% for predicting no change", "least_change_taken_as_resolved": "26%"}, "mean bond length": {"bar": "missed, with an error in a change of 2.7% among films, against a bar of 2% and 22% for predicting no change", "least_change_taken_as_resolved": "4%"}, "mean coordination number": {"bar": "missed, with an error in a change of 13% (15% among films), against a bar of 10% and 69% for predicting no change", "least_change_taken_as_resolved": "17%"}}}, "known_limit": "In the comparison with measurements, five of nine films with much La or Zr had a calculated κ of 1.6 to 1.8 times the measured one, though two of LaLuO₃ had a third too little. So a rise in κ that comes from adding either may not be real.", "atoms_in_the_cell": {"Hf": 13, "N": 24, "O": 40, "Zr": 25}, "density_g_per_cm3": 7.082, "youngs_modulus_gpa": 157.244, "mean_coordination": 6.026, "mean_bond_length_angstrom": 2.136, "formation_energy_ev_per_atom": -2.889, "static_dielectric_constant": 25.687, "refractive_index": 2.471, "tauc_gap_ev": 3.33, "bulk_modulus_gpa": 141.798, "shear_modulus_gpa": 59.78, "electronic_dielectric_constant": 5.733, "hse06_gap_between_levels_at_gamma_ev": 3.104, "failures": [], "structure_from_the_learned_potential": {"cubic_cell_side_angstrom": 10.899, "positions_angstrom": {"Hf": [[1.01, 2.655, 2.482], [9.734, 8.896, 9.497], [9.837, 2.822, 5.964], [9.484, 7.935, 5.108], [5.822, 6.466, 2.446], [5.464, 0.282, 9.681], [4.072, 3.433, 3.843], [5.195, 2.985, 7.167], [7.812, 3.51, 8.937], [1.307, 0.538, 4.952], [10.736, 4.471, 0.068], [3.891, 0.61, 2.659], [1.672, 6.917, 9.666]], "N": [[5.388, 1.98, 3.118], [0.864, 6.314, 0.49], [7.222, 0.093, 10.764], [5.912, 1.489, 5.978], [0.657, 1.672, 6.558], [6.544, 4.522, 7.643], [0.208, 7.813, 8.421], [2.249, 1.245, 1.378], [1.5, 2.496, 9.207], [7.703, 0.072, 2.558], [5.253, 9.837, 7.884], [7.86, 9.217, 5.779], [9.249, 5.586, 1.222], [8.221, 9.933, 8.489], [3.331, 9.681, 1.892], [2.788, 1.615, 4.146], [8.146, 3.686, 5.137], [9.355, 4.851, 9.358], [10.796, 3.527, 4.153], [8.93, 8.324, 0.483], [3.63, 6.541, 10.35], [8.864, 1.939, 7.934], [10.256, 3.155, 1.521], [6.387, 8.417, 2.825]], "O": [[5.825, 2.159, 8.932], [4.12, 4.008, 10.803], [9.816, 6.204, 3.81], [2.977, 7.436, 7.71], [10.663, 10.675, 8.625], [2.395, 10.347, 6.756], [1.662, 9.475, 4.547], [1.128, 5.235, 8.703], [5.046, 4.335, 5.379], [3.215, 0.42, 9.674], [10.282, 10.791, 0.239], [4.741, 4.633, 2.359], [5.709, 6.988, 5.996], [8.559, 6.577, 6.381], [5.238, 9.331, 10.689], [4.878, 1.251, 0.588], [10.563, 9.482, 6.053], [2.466, 4.689, 5.732], [8.878, 1.058, 5.164], [6.428, 6.995, 0.627], [10.816, 4.448, 6.682], [7.697, 2.96, 2.57], [0.123, 0.748, 3.288], [1.205, 6.738, 3.082], [6.775, 4.709, 10.362], [4.74, 10.25, 4.435], [5.724, 7.126, 8.688], [8.49, 7.365, 8.808], [2.875, 7.358, 5.152], [3.835, 6.92, 2.43], [2.284, 4.276, 3.102], [1.751, 3.777, 0.706], [2.243, 8.934, 9.904], [3.425, 1.879, 7.212], [3.783, 4.556, 7.919], [0.701, 9.065, 1.817], [9.472, 8.779, 3.296], [7.141, 5.669, 3.659], [0.271, 6.918, 5.88], [8.117, 2.464, 10.696]], "Zr": [[3.001, 2.309, 10.682], [6.986, 8.479, 7.545], [6.804, 1.665, 1.303], [9.189, 10.819, 6.859], [6.992, 9.109, 0.949], [1.756, 3.65, 7.522], [8.935, 0.84, 9.792], [4.43, 0.128, 6.309], [1.935, 10.194, 0.613], [3.939, 6.14, 6.345], [9.817, 10.464, 2.211], [5.068, 5.256, 9.464], [6.742, 9.808, 4.078], [3.048, 5.339, 1.193], [7.047, 5.338, 5.718], [9.113, 4.301, 2.968], [7.195, 2.04, 4.399], [4.225, 8.365, 9.299], [1.557, 8.413, 6.455], [2.506, 8.292, 3.151], [0.894, 5.291, 4.545], [1.564, 0.698, 8.262], [10.374, 7.202, 1.918], [10.104, 6.081, 7.833], [8.12, 6.273, 10.595]]}}, "structure_relaxed_by_dft": {"cubic_cell_side_angstrom": 10.935, "positions_angstrom": {"Hf": [[1.02, 2.659, 2.485], [9.788, 8.951, 9.547], [9.9, 2.839, 5.933], [9.517, 7.961, 5.129], [5.84, 6.483, 2.456], [5.497, 0.295, 9.716], [4.082, 3.46, 3.854], [5.169, 3.013, 7.201], [7.84, 3.525, 8.969], [1.319, 0.522, 4.945], [10.799, 4.484, 0.037], [3.908, 0.626, 2.661], [1.684, 6.951, 9.693]], "N": [[5.408, 2.006, 3.126], [0.901, 6.316, 0.495], [7.254, 0.113, 10.795], [5.899, 1.52, 6.023], [0.615, 1.627, 6.56], [6.564, 4.517, 7.658], [0.197, 7.84, 8.451], [2.278, 1.259, 1.371], [1.5, 2.512, 9.236], [7.697, 0.003, 2.545], [5.283, 9.877, 7.923], [7.89, 9.241, 5.804], [9.313, 5.599, 1.207], [8.27, 9.973, 8.516], [3.345, 9.723, 1.902], [2.778, 1.636, 4.129], [8.168, 3.689, 5.169], [9.377, 4.884, 9.384], [10.823, 3.543, 4.155], [8.967, 8.355, 0.512], [3.644, 6.574, 10.386], [8.885, 1.927, 7.996], [10.306, 3.187, 1.52], [6.405, 8.419, 2.849]], "O": [[5.772, 2.191, 8.976], [4.143, 4.04, 10.853], [9.847, 6.219, 3.823], [2.964, 7.465, 7.736], [10.711, 10.72, 8.652], [2.402, 10.391, 6.758], [1.653, 9.496, 4.554], [1.103, 5.251, 8.769], [5.04, 4.356, 5.404], [3.223, 0.425, 9.699], [10.326, 10.792, 0.233], [4.742, 4.663, 2.38], [5.72, 6.997, 5.957], [8.577, 6.601, 6.404], [5.287, 9.363, 10.712], [4.904, 1.247, 0.592], [10.597, 9.497, 6.074], [2.457, 4.727, 5.776], [8.88, 1.063, 5.201], [6.457, 7.02, 0.639], [10.845, 4.452, 6.708], [7.798, 2.875, 2.614], [0.12, 0.743, 3.28], [1.217, 6.744, 3.09], [6.808, 4.742, 10.388], [4.759, 10.303, 4.469], [5.717, 7.145, 8.676], [8.527, 7.411, 8.864], [2.882, 7.389, 5.165], [3.842, 6.951, 2.421], [2.284, 4.28, 3.121], [1.77, 3.767, 0.705], [2.263, 8.959, 9.945], [3.397, 1.902, 7.223], [3.788, 4.587, 7.959], [0.722, 9.087, 1.807], [9.562, 8.799, 3.317], [7.16, 5.626, 3.644], [0.27, 6.941, 5.901], [8.145, 2.48, 10.731]], "Zr": [[3.036, 2.329, 10.706], [7.04, 8.518, 7.591], [6.836, 1.662, 1.316], [9.25, 10.862, 6.884], [7.02, 9.136, 0.966], [1.753, 3.696, 7.574], [8.984, 0.862, 9.825], [4.442, 0.128, 6.353], [1.953, 10.245, 0.607], [3.944, 6.183, 6.37], [9.861, 10.468, 2.208], [5.087, 5.285, 9.509], [6.753, 9.83, 4.102], [3.044, 5.37, 1.202], [7.056, 5.355, 5.738], [9.131, 4.309, 2.964], [7.201, 2.059, 4.459], [4.238, 8.406, 9.339], [1.555, 8.447, 6.47], [2.507, 8.319, 3.154], [0.896, 5.31, 4.56], [1.571, 0.715, 8.272], [10.426, 7.206, 1.941], [10.121, 6.11, 7.853], [8.163, 6.294, 10.637]]}}, "run_times": ["melt and quench on the learned potential PET-MAD-S 1.6 (with VASP's single points, to correct its pressure), 6 runs (99 to 102 atoms): 8,343 to 12,632 s each on 4 vCPUs (AMD EPYC).", "r²SCAN+rVV10 relaxation in VASP, 6 runs (99 to 102 atoms): 433 to 1,970 s each on 16 vCPUs (AMD EPYC, Intel Xeon).", "r²SCAN response to a field in VASP, 4 runs (99 to 102 atoms): 1,066 to 2,966 s each on 16 vCPUs (AMD EPYC, Intel Xeon).", "r²SCAN+rVV10 force constants in VASP, 4 runs (99 to 102 atoms): 770 to 927 s each on 16 vCPUs (AMD EPYC).", "r²SCAN+rVV10 elastic constants in VASP, 6 runs (99 to 102 atoms): 806 to 2,404 s each on 16 vCPUs (AMD EPYC, Intel Xeon).", "HSE06 levels in VASP, 4 runs (99 to 102 atoms): 327 to 380 s each on 16 vCPUs (AMD EPYC).", "r²SCAN optical spectrum in VASP, 4 runs (99 to 102 atoms): 482 to 1,195 s each on 16 vCPUs (AMD EPYC, Intel Xeon)."]}